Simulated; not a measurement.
{"formula": "BaSr2Au2", "space_group": "P4/mbm", "property": "optical response and colour of a metal", "method": {"name": "r²SCAN", "program": "dft", "known_error": "In our tests on 21 metals, its reflectance near 633 nm missed the measured one by 4 percentage points in the median, but by 19 to 28 in copper, TiN and AuAl₂, and in an earlier test by 38 in VN."}, "notes": ["The spectrum is that of independent particles, without local fields or spin–orbit coupling. The free electrons' damping isn't calculated, but taken as 0.1 eV. The transitions between bands are smeared by 0.1 eV, and their lifetimes, which would smooth peaks and dips, are left out.", "A reflectance is a flat surface's at normal incidence, and the colour is that of its mirror reflection in daylight. They and ε are means over polarisations. The film is free-standing and has that mean ε, and the sunlight is AM1.5G. The sphere is far smaller than the wavelength, and a value for a range is a mean over photon energy. The dip is the lowest clear local minimum from 390 to 750 nm, and its place is only rough.", "r²SCAN puts the filled d bands of Au too high, so any transitions from them begin too low, in a true metal by some tenths of an eV.", "The lowest plasmon is taken as the first energy at which ε₁ rises through zero with an ε₂ under 2, or under 5 if that zero is sharp. The strongest peak of energy loss can lie far higher."], "structure": {"cell": {"a": 8.509, "c": 4.645}, "sites": [["Ba", "2a", 0, 0, 0], ["Sr", "4h", 0.1597, 0.6597, 0.5], ["Au", "4g", 0.3739, 0.8739, 0]], "relaxed_in": "r²SCAN", "starting_structure": "a calculated one from the Alexandria database"}, "values": {"unscreened_plasma_energy_of_free_electrons_eV": 2.11, "polarisation_of_plasmon_and_onset": "none, as they are those of the mean ε", "lowest_plasmon_eV": 7.98, "interband_onset_eV": null, "reflectance_percent": {"450 nm": 41, "550 nm": 58, "633 nm": 62, "650 nm": 63}, "permittivity_at_633_nm": {"ε1": -7.4, "ε2": 9.3}, "dip_in_reflectance": {"wavelength_nm": 440, "reflectance_percent": 37}, "interband_ε2": {"0.5 eV": 71, "0.75 eV": 43, "1 eV": 31, "1.25 eV": 24, "1.5 eV": 17, "2 eV": 8.8, "3 eV": 6.7, "5 eV": 4.7}, "plasmonic_quality_−ε1/ε2_at_633_nm": 0.79, "colour_CIELAB": {"L*": 80, "a*": -2, "b*": 16, "C*": 16}, "sunlight_absorbed_by_an_opaque_piece_percent": 40, "daylight_through_a_10_nm_film_percent": 49, "width_of_hyperbolic_range_eV": 0.0, "absorption_of_a_small_sphere_in_water_um2_per_um3": {"400 to 700 nm": 41, "700 to 1350 nm": 6.6}, "mean_interband_ε2_from_800_to_2500_nm": 35}, "ground_state": {"method": "r²SCAN", "program": "dft", "energy_above_hull_meV_per_atom": 48, "magnetic_order": "none"}, "notes_on_the_results": {"notes": ["The free electrons' plasma energy is 2.11 eV (2.1 across c and 2.2 along c). The mean ε₁ first rises through zero at 0.21 eV, but with an ε₂ of 144 that is too damped to count as a plasmon. The lowest zero that is sharp, or has little loss, is the plasmon at 7.98 eV. By axis, the lowest plasmons are: none under 8 eV (a zero at 0.26 eV is too damped) across c and 3.72 eV (a zero at 0.12 eV is too damped) along c.", "Up to 8 eV, the mean ε₂ of the transitions between bands has local peaks of 6.9 at 3.0 eV and 5.4 at 5.2 eV. It is already over 1 at 0.3 eV, the lowest energy that is looked at, so no onset is given. A clear window, in which it stays under 1 just above the plasmon, is looked for only where the plasmon lies under 5 eV.", "At 633 nm, depending on the polarisation, it reflects 60% across c and 68% along c, a contrast of 8 points.", "Between 0.5 and 5 eV, a small sphere of it in water absorbs with its most prominent peak at 3.32 eV, where its cross-section for each volume is 80 μm² per μm³ and ε is −2.3 + 4.0i for the polarisation that absorbs most. The sphere's plasmon needs ε₁ near −3.5 and a small ε₂.", "From 5.37 eV to 5.83 eV, ε₁ is negative for one polarisation and positive for another, and that is the widest of several such stretches. But to count as hyperbolic it has to be larger in size than ε₂ in both, and no such range is 0.05 eV wide. Within that stretch it comes nearest at 5.54 eV, where ε is −1.0 + 5.7i across c and 0.82 + 4.6i along c.", "The remaining notes are on the crystal's structure and ground state.", "Another structure of this formula, one from Alexandria in space group P2_1/m, lies 22 meV per atom below the crystal."]}, "run_times": {"this_property": ["r²SCAN single point with independent-particle optics (10 atoms, 180 k-points, 45-point k-mesh for the optics, 189 bands, k·p interpolation between the k-points): 83 s on 4 vCPUs (Intel Xeon)."]}}